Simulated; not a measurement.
{"formula": "MgHgZn2S4", "space_group": "I-42m", "property": "Seebeck coefficient against doping and temperature", "of": {"carriers": "holes"}, "method": {"name": "Boltzmann equation at a constant relaxation time, on HSE06's bands with spin–orbit coupling, as our own script fitted them to its levels and r²SCAN's", "program": "The DFT code and BoltzTraP2 26.3.1"}, "notes": ["BoltzTraP2 interpolated the bands from 144 k-points that symmetry leaves distinct, and misses further points near the edges by about 1 meV.", "Each mass is that of one parabolic band with as many holes and the same conductivity or Seebeck coefficient.", "The values without an axis are for grains of all orientations side by side.", "While one sign of carrier conducts, the coefficient depends on how the relaxation time changes with energy, and not on its length. The second set of values has scattering in proportion to the density of states, which in doped crystals missed measurements by more, nearly always falling short, and sometimes had the wrong sign.", "Doping only moves the Fermi level in the static crystal's bands, which is crude at 10²¹ per cm³. Phonon drag and polarons are left out, and whether the crystal can be so doped or so heated isn't calculated.", "The remaining notes are on the crystal's structure and ground state.", "The gap in r²SCAN is typically 20 to 30% too narrow, by our tests."], "caution": "Some of these results are doubtful; see the notes after them.", "values": {"net_doping_per_cm3": [1e+18, 1e+19, 1e+20, 1e+21], "seebeck_coefficient_microvolt_per_K": {"300 K": [579, 383, 202, 78], "600 K": [696, 498, 305, 140], "900 K": [759, 561, 364, 182]}, "seebeck_coefficient_with_scattering_by_density_of_states_microvolt_per_K": {"300 K": [471, 281, 126, 40], "600 K": [604, 407, 221, 82], "900 K": [675, 477, 284, 119]}, "seebeck_coefficient_by_axis_microvolt_per_K": {"a": {"300 K": [576, 380, 199, 78], "600 K": [694, 496, 303, 139], "900 K": [757, 559, 363, 182]}, "c": {"300 K": [586, 390, 210, 78], "600 K": [703, 505, 311, 141], "900 K": [762, 564, 367, 183]}}, "conductivity_over_relaxation_time_1e18_per_ohm_m_s": {"300 K": [0.03, 0.29, 2.9, 27], "600 K": [0.028, 0.28, 2.7, 26], "900 K": [0.026, 0.26, 2.6, 25]}, "conductivity_over_relaxation_time_by_axis_1e18_per_ohm_m_s": {"a": {"300 K": [0.031, 0.31, 3.1, 27], "600 K": [0.029, 0.29, 2.8, 26], "900 K": [0.027, 0.27, 2.6, 25]}, "c": {"300 K": [0.026, 0.26, 2.6, 26], "600 K": [0.026, 0.26, 2.6, 25], "900 K": [0.025, 0.25, 2.5, 24]}}, "fermi_level_below_the_valence_band_top_eV": {"300 K": [-0.09, -0.03, 0.04, 0.17], "600 K": [-0.26, -0.14, -0.02, 0.15], "900 K": [-0.46, -0.28, -0.1, 0.12]}, "conductivity_mass_in_electron_masses": {"300 K": [0.95, 0.96, 0.97, 1.1], "600 K": [1.0, 1.0, 1.0, 1.1], "900 K": [1.1, 1.1, 1.1, 1.1]}, "seebeck_mass_in_electron_masses": {"300 K": [1.9, 2.0, 2.1, 2.7], "600 K": [2.4, 2.4, 2.5, 2.8], "900 K": [2.6, 2.6, 2.6, 2.7]}, "highest_power_factor_over_relaxation_time_1e10_W_per_m_K2_s": {"300 K": 16, "600 K": 51, "900 K": 81}, "doping_at_that_power_factor_per_cm3": {"300 K": 8e+20, "600 K": 1e+21, "900 K": 1e+21}, "seebeck_coefficient_at_that_power_factor_microvolt_per_K": {"300 K": 86, "600 K": 140, "900 K": 182}, "with_a_coefficient_of_at_least_100_microvolt_per_K": {"highest_power_factor_over_relaxation_time_1e10_W_per_m_K2_s": {"300 K": 16}, "doping_at_that_power_factor_per_cm3": {"300 K": 6e+20}, "seebeck_coefficient_at_that_power_factor_microvolt_per_K": {"300 K": 100}}, "gap_of_these_bands_eV": 2.66}, "structure": {"cell": {"a": 5.544, "c": 11.337}, "sites": [["Mg", "2a", 0, 0, 0], ["Hg", "2b", 0, 0, 0.5], ["Zn", "4d", 0, 0.5, 0.25], ["S", "8i", 0.2406, 0.2406, 0.1358]], "relaxed_in": "r²SCAN", "starting_structure": "a calculated one from the Alexandria database"}, "ground_state": {"method": "r²SCAN", "program": "dft", "energy_above_hull_meV_per_atom": 31, "magnetic_order": "none"}, "notes_on_the_results": {"notes": ["The bands are r²SCAN's, corrected by a fit to HSE06's own levels at 46 k-points. Near the edges the fit misses a point that is left out of it by about 2 meV, on average.", "The bands have a gap of 2.66 eV, against a gap of 2.05 eV in r²SCAN with spin–orbit coupling.", "Within 0.3 eV of their top, the valence bands have maxima at Γ (one valley), at Γ (one valley, 0.03 eV lower) and at Γ (one valley, 0.13 eV lower).", "The highest power factor is sought among the dopings of 10¹⁷ to 10²¹ per cm³ that give the coefficient the carriers' own sign, and leave the Fermi level within 0.5 eV of the gap. At 600 and 900 K it is still rising at one of those limits. At 300 K its coefficient is under 100 μV/K in size, so the carriers' own conduction of heat would leave a poor thermoelectric."], "on_the_method": {"known_error": "In our only tests with gaps over 1 eV in r²SCAN, on three oxides and TiCoSb, whose gaps reach 2.2 eV, it fell short of all 14 measured coefficients, typically by a third."}}, "run_times": {"this_property": ["r²SCAN+SOC single point with band energies, 3 runs (8 atoms, 75 k-points): from 14 s (bands at 30 k-points) to 21 s (bands at 87 k-points) on 16 vCPUs (AMD EPYC), summing to 54 s.", "r²SCAN+SOC single point with band energies, 2 runs (8 atoms, 75 k-points): 20 s (bands at 7 k-points) and 24 s (bands at 8 k-points) on 4 vCPUs (AMD EPYC).", "Gaussian-process model of a hybrid's correction to the bands, 3 runs: 1 to 2 s each on 4 vCPUs (AMD EPYC), summing to 4 s.", "HSE06+SOC single point with band energies, 2 runs (8 atoms, 32 k-points, light settings): 2.1 min (bands at 17 k-points) and 3.8 min (bands at 21 k-points) on 16 vCPUs (AMD EPYC).", "BoltzTraP2, band interpolation and Boltzmann transport (8 atoms, 12 bands, 144 irreducible k-points): 5 s on 4 vCPUs (AMD EPYC).", "BoltzTraP2, band interpolation and search for valleys (8 atoms, 12 bands, 144 irreducible k-points): 3 s on 4 vCPUs (AMD EPYC).", "Together these used 1.9 vCPU-hours."]}}